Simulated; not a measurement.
{"formula": "Ag3Sn2GeTe6", "space_group": "C2/m", "property": "electric field gradients and quadrupole couplings", "method": {"name": "r²SCAN+rVV10", "program": "dft", "known_error": "In our tests on 74 crystals, 83 quadrupole couplings of various elements lay typically 10% from the measured ones, and within 25% four times in five, though small ones can be far off."}, "notes": ["The gradients are for atoms at rest. Vzz is the tensor's principal value of largest size. A coupling is the size of eQVzz/h, for the isotope's tabulated quadrupole moment Q (Stone, IAEA, INDC(NDS)-0833, 2021). A site's number counts its element's sites in the structure's order.", "Spin–orbit coupling is left out, which can move the gradients at and beside Sn and Te. In our tests it moved some heavy elements' by next to nothing, and Bi's in Bi₂Se₃ by over half."], "caution": "Some of these results are doubtful; see the notes after them.", "structure": {"cell": {"a": 18.38, "b": 4.206, "c": 8.443, "beta": 103.51}, "sites": [["Ag", "2a", 0, 0, 0], ["Ag", "4i", 0.331, 0, 0.6656], ["Sn", "4i", 0.3358, 0, 0.1701], ["Ge", "2c", 0, 0, 0.5], ["Te", "4i", 0.1647, 0, 0.089], ["Te", "4i", 0.1652, 0, 0.5749], ["Te", "4i", 0.4968, 0, 0.7455]], "relaxed_in": "r²SCAN+rVV10", "starting_structure": "a calculated one from the Alexandria database"}, "values": {"sites": {"Ag1": {"Vzz_1e21_V_per_m2": null}, "Ag2": {"Vzz_1e21_V_per_m2": null}, "Sn": {"Vzz_1e21_V_per_m2": -0.63, "asymmetry": 0.43}, "Ge": {"Vzz_1e21_V_per_m2": 0.34, "asymmetry": 0.69, "Vzz_axis": "along a (towards a neighbouring Te)", "isotope": "73Ge", "quadrupole_coupling_size_MHz": 1.59, "highest_NQR_line_MHz": 0.255}, "Te1": {"Vzz_1e21_V_per_m2": null}, "Te2": {"Vzz_1e21_V_per_m2": -2.48, "asymmetry": 0.49}, "Te3": {"Vzz_1e21_V_per_m2": 3.21, "asymmetry": 0.37}}}, "ground_state": {"method": "r²SCAN+rVV10", "program": "dft", "energy_above_hull_meV_per_atom": 8, "magnetic_order": "none"}, "notes_on_the_results": {"notes": ["In 10²¹ V/m², Vzz comes out as −0.59 (asymmetry 0.25) at Ag1, −0.28 (asymmetry 0.36) at Ag2 and +1.32 (asymmetry 0.12) at Te1. That isn't given as a value, since it changes much with the k-points.", "At Ge, a coarser mesh of k-points changes the gradient by 22%.", "By Löwdin's projections, Ge's p orbital along the axis of Vzz holds 0.73 electrons, and the two across it 0.74 each on average. These counts move charge from anions to cations, so they compare only between sites with like neighbours, and to about 0.03 electron. In our tests an imbalance of under 0.2 electron followed the gradient poorly.", "At Sn, Te2 and Te3, a coarser mesh of k-points may change the gradient by up to a quarter, or by 0.04 × 10²¹ V/m² where it is small."]}, "run_times": {"this_property": ["r²SCAN+rVV10 single point with electric field gradients, 2 runs (12 atoms): 19 s (288 k-points) and 30 s (600 k-points) on 16 vCPUs (AMD EPYC).", "r²SCAN+rVV10 single point (12 atoms, 288 k-points): 25 s on 16 vCPUs (AMD EPYC).", "Together these used 20 vCPU-minutes."]}}